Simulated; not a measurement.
{"series": "The hops that limit the travel of guests between the sites in fcc Ag", "what_changes": "the guest", "about": "These values are gathered from the members' own records, and the series may have further members that aren't given here. A pair of members is compared in the methods that have both. The methods disagree on it if two put it in opposite orders, each by more than any stated margin, and it's otherwise too close to tell if one is within that margin. Signs are counted likewise. A percentage is null where the mean size is within the margin. Agreement between methods doesn't show that they're right.", "quantities": [{"quantity": "the migration volume, in Å³", "methods_and_checks": ["Plane-wave PAW DFT, from supercells' stresses, with each method on its own lattice. This kind missed its check against measurements. The main methods missed five measured migration volumes, all small and four of them in metals, by 93% of their mean size on average, and one in its sign. PBEsol came within 15% on average of ten activation volumes of diffusion in Cu, Ag, Au and Al, but those are mostly the vacancy's formation. Five interstitials' anisotropies at rest in bcc metals came within 4% on average, though four were measured only as one range. No compound or saddle's anisotropy was checked. The k-mesh suits the barrier and the migration volume, in which its error mostly cancels, but is coarse for each state's own relaxation volume and dipole. "], "members": [{"member": "an interstitial B", "PBEsol": 3.3, "r²SCAN": 3.6, "RPBE": 4.3}, {"member": "an interstitial F", "PBEsol": 2.0, "r²SCAN": 2.1, "RPBE": 2.5}, {"member": "an interstitial H", "PBEsol": 1.9, "r²SCAN": 2.0, "RPBE": 2.5}, {"member": "an interstitial O", "PBEsol": 2.5, "r²SCAN": 2.8, "RPBE": 3.2}], "agreement": {"margin": 0.7, "all methods": {"on_each_member's_sign": {"agree": 4, "disagree": 0}, "on_each_pair's_order": {"agree": 3, "disagree": 0, "too_close_to_tell": 3}}, "r²SCAN against PBEsol": {"on_each_member's_sign": {"agree": 4, "disagree": 0}, "on_each_pair's_order": {"agree": 3, "disagree": 0, "too_close_to_tell": 3}, "mean_difference": 0.2, "mean_absolute_difference_as_percent_of_the_mean_size": 8.2, "mean_absolute_difference_in_changes_between_members_as_percent_of_their_mean_size": 17.0}, "RPBE against PBEsol": {"on_each_member's_sign": {"agree": 4, "disagree": 0}, "on_each_pair's_order": {"agree": 3, "disagree": 0, "too_close_to_tell": 3}, "mean_difference": 0.7, "mean_absolute_difference_as_percent_of_the_mean_size": 28.9, "mean_absolute_difference_in_changes_between_members_as_percent_of_their_mean_size": 34.0}}}]}